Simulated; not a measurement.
{"formula": "TlHgBr3", "space_group": "P2_1/m", "property": "relaxed structure and formation energy", "method": {"name": "r²SCAN+rVV10", "program": "our DFT code", "known_error": "On layered crystals in our tests, it missed measured formation enthalpies by 0.08 eV per atom and volumes by 1.9% on average. Its competing phases and elements may have used any of our builds. Put on one zero, their energies agreed within 0.13 meV per atom in nine of ten, but about one magnetic run in fifty ended in another state."}, "notes": ["The values with spin–orbit coupling rest on a further run, with no atom moved. All the others leave it out. In our tests on six compounds, our DFT code and VASP differed by 0.01 eV per atom on average in the coupling's effect on the formation energy.", "The hull is built from a list of measured and predicted phases of these elements, in the same method. Most of those were relaxed by a learned potential and then loosely by DFT, which in a few left the potential's cell as it was.", "Without spin–orbit coupling, which lowers free atoms of Tl, Pb, Bi and Po, the cohesive energy is too high.", "A label such as Br1 counts that element's sites, in the structure's order.", "The formation energy is relative to hcp Tl, solid Hg and solid Br₂.", "Without spin–orbit coupling, the gap in r²SCAN+rVV10 of a halide of Tl or Pb is typically about 10% too narrow."], "structure": {"cell": {"a": 8.461, "b": 4.592, "c": 8.618, "beta": 100.97}, "sites": [["Tl", "2e", 0.2286, 0.25, 0.329], ["Hg", "2e", 0.346, 0.25, 0.8083], ["Br", "2e", 0.0496, 0.25, 0.8077], ["Br", "2e", 0.6486, 0.25, 0.908], ["Br", "2e", 0.6435, 0.25, 0.4002]], "relaxed_in": "r²SCAN+rVV10", "before_relaxation": {"source": "a calculated one from the Alexandria database", "space_group": "P2_1/m", "cell": {"a": 8.508, "b": 4.545, "c": 9.86, "beta": 103.18}, "sites": [["Tl", "2e", 0.2475, 0.25, 0.3283], ["Hg", "2e", 0.33, 0.25, 0.7882], ["Br", "2e", 0.0427, 0.25, 0.8177], ["Br", "2e", 0.6347, 0.25, 0.8878], ["Br", "2e", 0.6711, 0.25, 0.4057]]}}, "values": {"formation_energy_eV_per_atom": -0.701, "energy_above_hull_meV_per_atom": 24, "cohesive_energy_eV_per_atom": 2.21, "band_gap_eV": 2.28, "gap_is_direct": false, "least_direct_gap_eV": 2.48, "density_g_per_cm3": 6.51, "volume_Å3_per_atom": 32.87, "magnetic_order": "none", "formation_energy_with_spin_orbit_eV_per_atom": -0.663, "band_gap_with_spin_orbit_eV": 2.23, "least_direct_gap_with_spin_orbit_eV": 2.41, "dimensions_of_bonding": 2, "is_polar": false, "nearest_neighbours_Å": {"Hg–Br": 2.51, "Tl–Br": 3.31}, "neighbours": {"Tl": "7 Br at 3.31 to 3.45 Å", "Hg": "6 Br (2 at 2.51 to 2.54, 2 at 2.93 and 2 at 3.35 Å, the nearest two 161° apart)", "Br1": "1 Hg at 2.51 Å and 2 Tl at 3.34 Å", "Br2": "3 Hg (1 at 2.54 and 2 at 3.35 Å) and 2 Tl at 3.37 Å", "Br3": "2 Hg at 2.93 Å (103° apart) and 3 Tl (2 at 3.31 and 1 at 3.45 Å)"}, "lowest_mixture_of_other_formulas": [{"formula": "Tl4HgBr6", "space_group": "P4/mnc", "share_of_atoms": 0.55, "formation_energy_eV_per_atom": -0.865, "structure_is_from": "the Materials Project"}, {"formula": "HgBr2", "space_group": "Cmc2_1", "share_of_atoms": 0.45, "formation_energy_eV_per_atom": -0.542, "structure_is_from": "the Materials Project"}], "energy_above_that_mixture_meV_per_atom": 18}, "notes_on_the_results": {"notes": ["DFT reaches this structure both by itself and after a learned potential has taken the relaxation's first steps. No distortion of lower symmetry was looked for, except any that an order of spins or orbitals brings, so the crystal may be unstable against one.", "Through its 7 Br, Tl shares faces with 2 Tl, edges with 2 Tl and 4 Hg, and corners with 6 Hg. Through its 6 Br, Hg shares edges with 4 Tl and 4 Hg, and corners with 6 Tl.", "The strongest bonds, judged by their lengths, form layers, and the shortest contact between those is Hg–Br at 3.35 Å.", "The crystal lies 24 meV per atom above another structure of this formula, one built by analogy with a form of TlCdBr₃, in space group Pnma. That structure has a formation energy of −0.725 eV per atom and 30.6 Å³ per atom, and is listed with 20 atoms in its primitive cell. On its own mesh of k-points, that structure's gap is 2.4 eV in r²SCAN+rVV10.", "No moments survive from a start with parallel spins.", "The band gap is indirect, from the zone-boundary point k = (0.5, 0.5, 0) to the zone-boundary point k = (0, 0, 0.5). The least direct gap lies at the zone-boundary point k = (0, 0, 0.5). Here k is in the reciprocal axes of the conventional cell."]}, "run_times": {"relaxation_and_ground_state": ["The learned potential PET-MAD, first guess at the structure, which DFT may not use (10 atoms): 14 s on 4 vCPUs (AMD EPYC).", "Our DFT code, r²SCAN+rVV10 single point, 3 runs (10 atoms): from 14 s (24 k-points) to 18 s (30 k-points, spin-polarised) on 4 vCPUs (Intel Xeon), summing to 50 s.", "Our DFT code, r²SCAN+rVV10 relaxation, 2 runs (10 atoms): 5 s (120 k-points, 2 steps) and 8 s (32 k-points, 11 steps) on 16 vCPUs (AMD EPYC).", "Our DFT code, r²SCAN+rVV10 relaxation, 2 runs (10 atoms): 26 s (18 k-points, 8 steps) and 31 s (24 k-points, 4 steps) on 4 vCPUs (Intel Xeon).", "Our DFT code, r²SCAN+rVV10 single point with band energies, 2 runs (10 atoms, 32 k-points): 5 s (bands at 36 k-points) and 11 s (bands at 87 k-points) on 16 vCPUs.", "Our DFT code, r²SCAN+rVV10 single point with band energies (10 atoms, 32 k-points, bands at 25 k-points): 26 s on 4 vCPUs (Intel Xeon).", "Our DFT code, r²SCAN+rVV10+SOC single point with band energies (10 atoms, 24 k-points, bands at 12 k-points): 7 s on 16 vCPUs (AMD EPYC).", "Together these used 19 vCPU-minutes."]}}